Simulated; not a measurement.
{"formula": "Ba2GeP2", "space_group": "P2_1/c", "property": "point defect", "of": {"defect": "N on P's site", "site": ["P", "4e", 0.2369, 0.5988, 0.6582]}, "method": {"name": "r²SCAN+rVV10 supercell at one k-point, searched from several starting structures in PBEsol, corrected for its size, and set against HSE06's band edges", "program": "VASP 6.6.1, with our DFT code for the band edges and the permittivity, and pydefect 0.10.1 for the correction"}, "notes": ["Charges from +2 to −2 were calculated, in a supercell of 60 atoms whose images lie 9.5 Å apart. There, at one mean-value k-point, away from Γ, VASP relaxed 18 defect structures with PBEsol, and then, with r²SCAN+rVV10, the best at each charge that the defect held. A relaxation stops, often at its first step in the second functional, once it is predicted to gain under 4 meV more in the first or 8 meV in the second, and that gain is counted. One that runs out of steps may have up to 50 meV left. The size correction (after Kumagai and Oba) uses a static permittivity of 14.8 to 19.2 by axis. Of two sites it is on the one that is lowest at a charge of 0, by 0.20 eV in PBEsol. Its other charges were started only there, and on another site its levels may differ.", "An electron that might trap itself beside it wasn't sought. Only the nearest neighbours are listed, so longer bonds may be left out."], "caution": "Some of these results are doubtful; see the notes after them.", "structure": {"cell": {"a": 8.561, "b": 9.536, "c": 7.493, "beta": 105.97}, "sites": [["Ba", "4e", 0.0077, 0.1427, 0.2611], ["Ba", "4e", 0.4805, 0.6628, 0.0993], ["Ge", "4e", 0.357, 0.0296, 0.9737], ["P", "4e", 0.2369, 0.5988, 0.6582], ["P", "4e", 0.2446, 0.096, 0.6726]], "relaxed_in": "r²SCAN+rVV10", "starting_structure": "a calculated one from the Materials Project"}, "values": {"stable_charges": null, "transition_levels": null, "formation_energy_with_fermi_level_at_valence_band_top_eV": null, "formation_energy_with_fermi_level_in_mid_gap_eV": null}, "ground_state": {"method": "r²SCAN+rVV10", "program": "our DFT code", "energy_above_hull_meV_per_atom": 0, "magnetic_order": "none"}, "notes_on_the_results": {"notes": ["The band edges are HSE06's, by our DFT code, 0.9 eV apart. Aligned by the mean electrostatic potential, HSE06's valence-band top lies 0.19 eV below r²SCAN+rVV10's, and its conduction-band bottom 0.10 eV above r²SCAN+rVV10's, whose gap is 0.65 eV with the supercell's settings. Unless it is said below, a deep level stays put while those edges move, so its depth changes by that edge's shift.", "The defect's levels aren't settled, since the search for a trapped hole found only one that has at most a quarter of its orbital on any one atom, and whose depth this method can't give.", "What follows is what came out all the same, and none of it is settled. The states that are counted give no level in the gap.", "At a charge of 0, it has 1 Ge at 1.85 Å, where P had 1 Ge at 2.29 Å, and lies 0.5 Å off the site.", "At a charge of +2 it can rearrange, but the best such structure that was found misses being stable by 0.66 eV where it comes nearest: it has 1 P at 1.76 Å and 1 Ge at 1.97 Å, where P had 1 Ge at 2.29 Å, and lies 2.7 Å off the site.", "Formation energy, not settled: 1.45 eV with the Fermi level in mid-gap (1.45 eV at the valence-band top and 1.45 eV at the conduction-band bottom), under the conditions of growth that favour the defect most, with chemical potentials, counted from the elements at 0 K, of −1.17 eV for N and −1.12 eV for P, in equilibrium with solid BaGe₂ from the Materials Project, solid Ba₅P₄ from the Materials Project and solid Ba₃P₃N₇ (structure by analogy).", "These further numbers aren't settled. At a charge of +1 the search for a trapped hole found one that is bound by 0.03 eV, but only 16% of it lies on its leading atom. The distortion that traps the hole costs 0.20 eV, so that its light would peak at 0.71 eV.", "The remaining notes are on the crystal's structure and ground state.", "At its size, the gap in r²SCAN+rVV10 is typically 20 to 40% too narrow, by our tests, and can be under half the real one."], "on_the_method": {"known_error": "This sort of defect wasn't checked systematically, but donors' levels deeper than 0.1 eV were 0.4 eV from measured ones on average, and anion vacancies' 0.6 eV; formation energies were 0.5 eV off for Schottky and Frenkel pairs, nearly all in halides, and a like calculation of neutral oxygen vacancies was 0.8 eV off."}}, "run_times": {"this_property": ["Our DFT code, r²SCAN single point (20 atoms, 20 k-points): 18 s on 4 vCPUs (AMD EPYC).", "Our DFT code, r²SCAN single point (20 atoms, 72 k-points): 11 s on 16 vCPUs (AMD EPYC).", "Our DFT code, r²SCAN single point with band energies, 5 runs (20 atoms): from 12 s (36 k-points, bands at 4 k-points) to 28 s (40 k-points, bands at 103 k-points) on 16 vCPUs, summing to 95 s.", "Our DFT code, HSE06 single point with band energies (20 atoms, 36 k-points, bands at 2 k-points): 4.2 min on 32 vCPUs (Intel Xeon).", "Our DFT code, r²SCAN DFPT Γ-point phonons, permittivity and Born charges with their ground state (20 atoms, 40 k-points, further k-points of its own for the field's response): 3.3 min on 16 vCPUs (Intel Xeon).", "pydefect, finite-size charge corrections, 39 runs: 2 to 6 s each on 4 vCPUs (AMD EPYC), summing to 2.3 min.", "Its runs, timed or not, include those on the perfect crystal, and any on an element, but not those behind its hull of competing phases."]}}